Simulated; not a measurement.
{"formula": "Sr3Zn2Ga3", "space_group": "Cmcm", "property": "plasma frequency and Fermi velocity", "method": {"name": "r²SCAN", "program": "The DFT code and BoltzTraP2 26.3.1", "known_error": "In our tests on 28 metals, its plasma frequencies missed the measured ones by 13% in the median and were mostly too high, most of all in the magnets Fe and FeSn, at 1.7 and 2.6 times the measured."}, "notes": ["BoltzTraP2 interpolated the bands from 620 irreducible k-points. The sums over the Fermi surface are at 300 K, without spin–orbit coupling. The plasma frequency is Drude's, unscreened. All electrons are taken to have one mean free path λ, which isn't calculated. Correlations that make electrons heavier are left out."], "structure": {"cell": {"a": 4.661, "b": 11.089, "c": 15.707}, "sites": [["Sr", "4c", 0, 0.0956, 0.25], ["Sr", "8f", 0, 0.3873, 0.1043], ["Zn", "8f", 0, 0.3136, 0.6005], ["Ga", "4c", 0, 0.7967, 0.25], ["Ga", "8f", 0, 0.1049, 0.0391]], "relaxed_in": "r²SCAN", "starting_structure": "a calculated one from the Alexandria database"}, "values": {"plasma_frequency_eV": 2.79, "rms_fermi_velocity_1e5_m_per_s": 3.52, "resistivity_times_mean_free_path_1e-16_ohm_m2": 25.1, "lowest_plasma_frequency_eV": 2.19, "highest_plasma_frequency_eV": 3.63, "resistivity_times_mean_free_path_along_best_axis_1e-16_ohm_m2": 16.0, "resistivity_times_mean_free_path_along_worst_axis_1e-16_ohm_m2": 36.2}, "ground_state": {"method": "r²SCAN", "program": "dft", "energy_above_hull_meV_per_atom": 28, "magnetic_order": "none"}, "notes_on_the_results": {"notes": ["The plasma frequency is 3.63 eV along a, 2.32 along c and 2.19 along b, with a root mean square of 2.79. On their own k-mesh, these sums have 0.61 states per eV and atom at the Fermi level.", "The resistivity times λ is 16.0 × 10⁻¹⁶ Ω m² along a, 34.3 along c and 36.2 along b, with a harmonic mean of 25.1."]}, "run_times": {"this_property": ["r²SCAN single point with band energies, 7 runs (16 atoms, 120 k-points): from 16 s (bands at 50 k-points) to 65 s (bands at 320 k-points) on 16 vCPUs (AMD EPYC), summing to 5.4 min.", "BoltzTraP2, band interpolation and Boltzmann transport, 4 runs (16 atoms, 8 bands): from 3 s (50 irreducible k-points) to 4 s (620 irreducible k-points) on 4 vCPUs (AMD EPYC), summing to 14 s.", "Together these used 88 vCPU-minutes."]}}